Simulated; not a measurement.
{"formula": "LiPu4F10", "space_group": "P-1", "property": "relaxed structure and formation energy", "method": {"name": "r²SCAN+U (U = 1 eV on Pu)", "program": "dft", "known_error": "On 18 oxides and halides of Np and Pu in our tests, each left out of the fit of its elements' energies, it missed measured formation enthalpies by 0.04 eV per atom on average, but, partly against estimated enthalpies, it put some halides 0.05 to 0.27 too low. Its competing phases and elements may have used any of our builds. Put on one zero, their energies agreed within 0.13 meV per atom in nine of ten, but about one magnetic run in fifty ended in another state."}, "notes": ["A learned potential took the relaxation's first steps, and DFT finished it. No distortion of lower symmetry was looked for, except any that an order of spins or orbitals brings, so the crystal may be unstable against one.", "The values with spin–orbit coupling rest on a further run, with no atom moved and the spins started along c. All the others leave it out.", "The hull is built from a list of measured and predicted phases of these elements, in the same method. Most of those were relaxed by a learned potential and then loosely by DFT, which in a few left the potential's cell as it was.", "The energies of the metals with a U, and of O₂, F₂ and Cl₂, each have a shift that is fitted to measured formation enthalpies.", "The density takes Pu's mass number as 244.", "The states at the Fermi level are averaged over about 0.1 eV.", "A label such as Pu1 counts that element's sites, in the structure's order.", "The formation energy is relative to bcc Li, Pu's fitted energy and F₂'s fitted energy.", "Our list of phases has no other structure of this formula, so none was compared.", "The moments on plutonium are the spins alone, without the orbital moment, which opposes the spin and is usually as large or larger. The real moments on plutonium, and their order, may be quite different, and in many such metals they vanish. With five 5f electrons plutonium's real moment is about 1 μB at most, and with six it is zero, so a larger spin here doesn't mean a larger real moment.", "Plutonium has no stable isotope, so this crystal is radioactive.", "The formation energy isn't corrected for spin–orbit coupling.", "r²SCAN+U can choose the wrong magnetic order, or give one to a crystal that really has none."], "caution": "Some of these results are doubtful; see the notes after them.", "structure": {"cell": {"a": 5.738, "b": 9.071, "c": 9.148, "alpha": 89.63, "beta": 88.39, "gamma": 89.02}, "sites": [["Li", "2i", 0.1945, 0.227, 0.2027], ["Pu", "2i", 0.2412, 0.8569, 0.4562], ["Pu", "2i", 0.2463, 0.4557, 0.6472], ["Pu", "2i", 0.2527, 0.6454, 0.0472], ["Pu", "2i", 0.262, 0.0432, 0.8525], ["F", "2i", 0.0024, 0.2486, 0.7499], ["F", "2i", 0.0018, 0.3506, 0.4572], ["F", "2i", 0.003, 0.8484, 0.9509], ["F", "2i", 0.0111, 0.0609, 0.3339], ["F", "2i", 0.0145, 0.435, 0.1519], ["F", "2i", 0.4712, 0.1601, 0.0615], ["F", "2i", 0.4852, 0.6481, 0.5361], ["F", "2i", 0.4879, 0.5424, 0.8472], ["F", "2i", 0.4941, 0.9523, 0.6453], ["F", "2i", 0.495, 0.7514, 0.2475]], "relaxed_in": "r²SCAN+U (U = 1 eV on Pu)", "before_relaxation": {"source": "a calculated one from the Alexandria database", "space_group": "I4/m", "cell": {"a": 9.092, "c": 5.729}, "sites": [["Li", "2a", 0, 0, 0], ["Pu", "8h", 0.2062, 0.395, 0], ["F", "4d", 0, 0.5, 0.25], ["F", "16i", 0.0956, 0.1963, 0.2445]]}}, "values": {"formation_energy_eV_per_atom": -3.699, "energy_above_hull_meV_per_atom": 109, "band_gap_eV": 0.0, "states_at_fermi_level_per_eV_per_atom": 0.75, "unenhanced_sommerfeld_coefficient_mJ_per_K2_per_mol_of_atoms": 1.76, "density_g_per_cm3": 8.19, "volume_Å3_per_atom": 15.86, "magnetic_order": "ferromagnetic", "kind_of_order_is_decided_in_this_method": true, "net_moment_μB_per_formula_unit": 23.0, "band_gap_with_spin_orbit_eV": 0.0, "states_at_fermi_level_with_spin_orbit_per_eV_per_atom": 0.86, "dimensions_of_bonding": 3, "is_polar": false, "nearest_neighbours_Å": {"Li–F": 1.96, "Pu–F": 2.42}, "neighbours": {"Li": "4 F (1 at 1.96, 1 at 2.10 and 2 at 2.19 Å) [LiF₄, all to one side, with angles of 82 to 119°]", "Pu1, Pu2, Pu3 and Pu4": "8 F at 2.42 to 2.58 Å [PuF₈ cube]", "F1 and F10": "4 Pu at 2.50 to 2.58 Å", "F2, F7, F8 and F9": "3 Pu at 2.42 to 2.48 Å", "F3, F4, F5 and F6": "1 Li at 1.96 to 2.19 Å and 3 Pu at 2.48 to 2.57 Å"}, "shortest_distances_of_other_pairs_Å": {"Li–Pu": 3.63, "Pu–Pu": 3.83}, "lowest_mixture_of_other_formulas": [{"formula": "PuF3", "space_group": "P6_3cm", "share_of_atoms": 0.8, "formation_energy_eV_per_atom": -4.229, "structure_is_by_analogy": true}, {"formula": "LiF", "space_group": "Fm-3m", "share_of_atoms": 0.133, "formation_energy_eV_per_atom": -3.182, "structure_is_from": "the Materials Project"}, {"formula": "Pu", "share_of_atoms": 0.067}], "energy_above_that_mixture_meV_per_atom": 109}, "notes_on_the_results": {"notes": ["The crystal's relaxation began in space group I4/m with 15 atoms in the primitive cell, and didn't keep that symmetry.", "Through its 4 F, Li shares edges with 3 Pu, and corners with 6 Pu. Through its 8 F, each Pu shares edges with 0 to 2 Li and 9 Pu, and corners with 1 to 2 Li.", "The lowest calculated mixture of competing phases rests on the fitted energy of Pu, with which that metal's compounds can be off by 1 eV for each of its atoms. Alloys and other metal-rich compounds of Pu are left out in r²SCAN+U, and one of them might lower the mixture.", "Occupations of the f shells' natural orbitals, out of 1 for each spin, with U = 1 eV on Pu: Pu3, majority 1.00 × 2, 0.99 × 2, 0.98, 0.73, 0.04 and minority 0.03, 0.01 × 6; Pu1, majority 1.00 × 2, 0.99 × 2, 0.98, 0.70, 0.04 and minority 0.03, 0.01 × 6; Pu2, majority 1.00 × 3, 0.99 × 2, 0.62, 0.04 and minority 0.03, 0.01 × 6; Pu4, majority 1.00 × 3, 0.98, 0.97, 0.77, 0.04 and minority 0.03, 0.01 × 6. These 5f orbitals are found without spin–orbit coupling, which would mix them, so the real states are combinations of them.", "The electrons with a U may settle in several states, and this is the lowest that a search found in this cell. The orbitals with a U have less symmetry than the starting structure, and the atoms were free to follow. An order of f orbitals can distort a crystal far more here than it really does.", "The crystal comes out as a metal with its U, which suits insulators: a U favours moments, and an order of charges or orbitals that would open a gap can be missed."]}, "run_times": {"relaxation_and_ground_state": ["The learned potential PET-OMat, first guess at the structure, which DFT may not use (15 atoms): 9 s on 4 vCPUs (Intel Xeon).", "r²SCAN+U single point, 2 runs (15 atoms, 45 k-points, spin-polarised): 42 to 72 s each on 4 vCPUs.", "r²SCAN+U single point, 46 runs (spin-polarised): from 16 s (30 atoms, 40 k-points, light settings) to 14 min (60 atoms, 24 k-points, light settings) on 16 vCPUs, summing to 80 min.", "r²SCAN+U single point, 4 runs (spin-polarised): from 8.7 min (30 atoms, 320 k-points) to 39 min (60 atoms, 160 k-points) on 32 vCPUs (Intel Xeon), summing to 88 min.", "r²SCAN+U search for the lowest filling of the orbitals, 3 runs (spin-polarised, light settings): from 2.0 min (15 atoms, 12 k-points) to 5.9 min (15 atoms, 3×3×3 k-mesh) on 4 vCPUs (Intel Xeon), summing to 11 min.", "r²SCAN+U relaxation, 2 runs (15 atoms, spin-polarised): 16 min (210 k-points, 14 steps) and 20 min (180 k-points, 22 steps) on 16 vCPUs (Intel Xeon).", "r²SCAN+U relaxation, 3 runs (30 atoms, 320 k-points, spin-polarised): from 35 min (5 steps) to 4.3 h (34 steps) on 32 vCPUs (Intel Xeon), summing to 5.5 h.", "r²SCAN+U relaxation, unfinished (60 atoms, 48 k-points, spin-polarised): 5.6 h on 16 vCPUs (Intel Xeon).", "r²SCAN+U single point with band energies, 3 runs (30 atoms, 320 k-points, spin-polarised): from 12 min (bands at 22 k-points) to 18 min (bands at 129 k-points) on 32 vCPUs (Intel Xeon), summing to 48 min.", "r²SCAN+U single point with density of states (30 atoms, 40 k-points, 320-point k-mesh for the density of states, spin-polarised): 10 min on 16 vCPUs (Intel Xeon).", "r²SCAN+U+SOC single point with density of states (30 atoms, 40 k-points, 320-point k-mesh for the density of states): 39 min on 32 vCPUs (Intel Xeon).", "Together these used 394 vCPU-hours."]}}